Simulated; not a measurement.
{"material": "amorphous As₂₉Ge₁₆Si₁₃Te₄₂", "nominal_atomic_percent": {"As": 29.0, "Ge": 16.0, "Si": 13.0, "Te": 42.0}, "how_its_cells_were_made": "A learned potential (a NEP) cooled 6 melts of about 100 atoms (starting temperature 1200 K) at 0.7 K/ps, under 0.3 GPa, and another, PET-MAD, annealed them. VASP, in r²SCAN+rVV10 without spin, then relaxed each glass's atoms and volume at 0 K. The melts were cooled under a load, which was chosen to bring six trial glasses near their measured densities. So fast a quench leaves more disorder than a real glass has, and the composition may really crystallise or unmix.", "cell": "Number 3 of 6. One cell's values scatter about the glass's.", "atoms_in_the_cell": {"As": 28, "Ge": 16, "Si": 13, "Te": 41}, "structure": {"method": "A learned potential's quench, last relaxed in r²SCAN+rVV10 by our DFT code.", "cubic_cell_side_angstrom": 14.574, "positions_angstrom": {"As": [[3.81, 9.08, 9.12], [3.04, 9.54, 5.39], [7.05, 10.6, 3.7], [4.89, 4.49, 12.12], [0.91, 3.13, 8.07], [3.98, 0.5, 6.8], [10.27, 0.04, 14.16], [0.06, 9.72, 10.53], [0.55, 7.34, 0.69], [4.06, 6.35, 1.47], [12.76, 12.41, 8.09], [8.0, 11.67, 12.78], [0.75, 13.17, 11.56], [13.9, 9.01, 13.86], [5.04, 6.98, 9.37], [2.3, 11.38, 12.36], [1.48, 4.91, 9.97], [10.67, 1.35, 9.89], [5.43, 11.87, 7.19], [5.2, 12.56, 10.37], [7.92, 0.64, 7.45], [5.0, 9.44, 6.97], [14.04, 11.17, 0.42], [8.82, 2.55, 8.75], [2.18, 11.84, 8.43], [3.15, 11.83, 4.43], [14.06, 6.55, 4.24], [11.74, 12.31, 11.62]], "Ge": [[9.45, 0.81, 5.47], [13.29, 6.16, 1.94], [7.71, 11.21, 7.65], [1.24, 10.18, 6.93], [13.99, 14.08, 2.1], [12.16, 10.02, 10.81], [4.22, 4.37, 5.25], [7.37, 5.34, 0.04], [5.56, 10.08, 10.5], [2.26, 2.84, 1.07], [13.93, 11.56, 6.08], [9.59, 1.37, 12.13], [2.39, 13.25, 6.39], [5.03, 4.58, 14.55], [9.78, 3.64, 13.02], [7.94, 12.74, 2.72]], "Si": [[1.78, 11.52, 0.13], [12.22, 3.16, 10.2], [10.35, 3.57, 7.19], [3.31, 5.6, 8.59], [5.5, 12.08, 4.82], [13.57, 12.57, 13.06], [7.36, 13.25, 11.05], [0.09, 11.91, 9.57], [2.71, 3.6, 11.6], [2.98, 2.01, 8.34], [10.17, 12.35, 13.37], [4.34, 6.79, 11.65], [11.58, 8.78, 14.32]], "Te": [[12.2, 7.99, 5.26], [6.89, 12.93, 0.29], [10.68, 8.25, 12.01], [1.1, 8.46, 2.99], [7.04, 1.07, 11.7], [4.8, 2.14, 0.84], [6.09, 14.31, 3.74], [10.45, 10.83, 0.82], [4.32, 13.0, 12.8], [7.69, 2.68, 4.71], [10.9, 6.99, 1.35], [8.27, 5.58, 12.18], [0.1, 13.99, 5.36], [5.72, 8.68, 12.73], [8.83, 10.22, 5.55], [3.28, 9.95, 1.26], [1.85, 13.92, 0.96], [12.28, 4.2, 12.51], [8.99, 13.19, 8.95], [12.72, 3.57, 1.53], [3.37, 1.29, 10.7], [2.28, 4.9, 2.69], [5.97, 6.14, 3.27], [3.14, 1.93, 4.78], [4.91, 3.67, 7.96], [10.23, 13.68, 3.66], [0.97, 3.13, 13.39], [14.29, 1.73, 9.94], [11.83, 5.06, 8.56], [9.15, 4.94, 5.45], [11.31, 10.23, 8.37], [11.75, 1.81, 6.08], [0.22, 8.26, 8.36], [1.95, 7.08, 12.0], [12.47, 10.53, 4.2], [8.97, 3.47, 0.93], [0.17, 2.13, 2.77], [2.36, 6.08, 6.33], [7.3, 7.64, 1.27], [12.92, 0.29, 14.03], [7.92, 9.51, 9.57]]}}, "density": {"method": "The volume that VASP's r²SCAN+rVV10 gave after the learned potential's quench.", "known_error": "It was about 4% under the measured density in 32 chalcogenide glasses and films.", "g_per_cm3": 4.75}, "thermal_conductivity": {"method": "Calculated by the harmonic theory of Allen and Feldman, in r²SCAN+rVV10 without spin, by our plane-wave PAW DFT code. That relaxed the cell's atoms again at its volume, to 0.003 eV/Å, and found its force constants by perturbation theory, at 300 eV and Γ. They were interpolated to 4×4×4 wavevectors, with the long-ranged forces of the Born charges. A mode's diffusivity sums its couplings to the others by the heat flux, and we gave that sum's delta function a Gaussian's standard deviation of 0.42 meV, which is four spacings of the lower half of the modes. The modes have Bose–Einstein statistics, and the structure is frozen at every temperature. Anharmonicity, the long free paths of sound waves, any electrons' heat and a film's interfaces are left out.", "known_error": "It usually reads low, and it failed its check on changes. For about 35 chalcogenide glasses and films at room temperature, it gave a median of about 0.75 of the measured value, and 0.6 to 1.15 for eight in ten. Most bulk selenides read about 0.7, as did Ge₂Sb₂Te₅, the best-measured film, while one laboratory's films and two Te-rich glasses mostly read high. It followed the changes among bulk Ge–Ga–Se glasses, but among like tellurides it did worse than assuming none. Other temperatures are unchecked, and many such glasses soften or crystallise below 600 K.", "at_300_k_w_per_m_k": 0.113, "along_x_y_and_z_at_300_k_w_per_m_k": [0.116, 0.108, 0.116], "by_temperature_w_per_m_k": {"100 K": 0.105, "150 K": 0.11, "200 K": 0.112, "250 K": 0.113, "300 K": 0.113, "400 K": 0.114, "500 K": 0.114, "600 K": 0.114}}, "dielectric_response": {"method": "Perturbation theory in r²SCAN+rVV10 by our DFT code, on one shifted k-point, with the ions' part from the harmonic modes at Γ. One soft mode can dominate that part in a cell.", "known_error": "These weren't checked against measurements, and defect levels in a quenched cell's gap can inflate them. In 99 chalcogenide cells the electronic constant was a median 6% above that of a method in VASP, and the static one 9%. In this cell, the program warned that the k-points may be too few for this response.", "electronic_dielectric_constant": 11.4, "static_dielectric_constant": 15.8, "mean_born_charges_e": {"As": -0.35, "Ge": 1.76, "Si": 1.73, "Te": -1.0}}, "run_times": ["r²SCAN+rVV10 relaxation, perturbation theory with a field and Allen–Feldman sums in our DFT code (98 atoms): 986 s on 16 vCPUs (AMD EPYC)."]}